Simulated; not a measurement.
{"material": "amorphous Sr₀.₉Si₀.₁O₀.₉₄N₀.₁ on monolayer WS₂", "family": "amorphous insulators on monolayer channels", "design": {"channel": "WS2", "host": "Sr", "guest": "Si", "share": 0.1, "nitrogen": 0.1}, "what": "one periodic stack of amorphous Sr₀.₉Si₀.₁O₀.₉₄N₀.₁ and monolayer WS₂, with two interfaces", "formula": "Sr49W12H8N6O56S24Si6", "method": "A stack is periodic, with one perfect trigonal prismatic sheet of 12 formula units between the two faces of a film of the insulator. The film was melted and quenched alone by the learned potential PET-MAD, with every mass set to 25 u, and four hydrogens on each face, which extra anions balance (two H₂O in an oxide). Restraints kept it within 21 Å, the anions apart, and each hydrogen on an anion near its face. That potential, with D3's dispersion, laid the sheet on the film and set the stack's height. Then r²SCAN+rVV10 relaxed its atoms for up to about eight steps at Γ, and r²SCAN at one other k-point lined up the sheet and the film's middle by the potentials at their atoms. The insulator's edges are medians over 5 cells of the glass alone, which PET-MAD quenched and r²SCAN relaxed. They are from PBE0 with 1/ε∞ of exact exchange, in one snapshot of PET-MAD's zero-point and 300 K vibrations. The sheet is cut from the 2H crystal, as r²SCAN+rVV10 relaxes that. Its edges are the free sheet's in HSE06, each moved as spin–orbit coupling moves r²SCAN's. The code is our DFT code, but for the crystal, the spin–orbit shifts and the glass's ε∞, which are VASP's.", "check_against_measurements": {"summary": "This method failed its check, against 20 barriers for holes by photoemission on MoS₂ and WS₂ of one or more layers. A change of insulator was 1.31 eV off (root mean square), where 0.5 was allowed and predicting no change gives 1.28. The values were 1.0 eV off, and the worst, one each of TiO₂ and ZnO, 2.5 eV. Three changes of channel on silica were 0.95 eV off, against 0.57. Six conduction edges by internal photoemission were from 0.4 eV too low to 1.4 eV too high. These figures are from before hydrogen was tethered to the anions in the melt. The channel's gap, which the barrier for electrons subtracts, is unchecked, as are the density, the permittivity and the bonds.", "properties": {}}, "caveats": ["The barriers rest on the dipoles of the film's faces, which the potential and the assumed amount of hydrogen set, and the standard errors leave that out. The potential feels no long-range field, and nothing keeps a film unpolarised. So a stack's barriers are for the film's middle, between faces whose own can differ by 2 eV. An insulator that is grown on a sheet may meet it quite differently, and its screening of the sheet's gap isn't included.", "A stack has a gap if r²SCAN gives it over 0.3 eV at its one k-point. The others are averaged in, and the mean is unsound if they are the majority.", "By our own rule, a cell is partly crystallised if its cations' strongest Bragg peak is over half a perfect crystal's. Glassy ones have 0.15 to 0.4 of it, and some lie between.", "The hybrid's gaps of these glasses can miss those of real films by about 2 eV either way. Silica's is 9.9 eV against a measured 8.9 (Afanas'ev and Stesmans, 2000).", "The quick quench leaves defects in some films, such as molecules of water, or silicon with under four anions."], "this_stack": {"electron_barrier_ev": null, "hole_barrier_ev": null, "r2scan_gap_at_one_k_point_ev": 0.016}, "mean_of_all_stacks": {"electron_barrier_ev": null, "hole_barrier_ev": null, "percent_with_a_gap": 12.5}, "partly_crystallised": false, "strongest_bragg_peak_of_the_cations": 0.314, "closest_pair_across_without_hydrogen": {"atoms": "S–O", "angstrom": 3.03}, "hydrogens_on_no_anion": 0, "oxygens_with_two_or_more_hydrogens": 0, "silicons_with_under_four_anions": 0, "quench_ps": 15.3, "structure_from_learned_potential": {"lattice_angstrom": [[10.97, 0.0, 0.0], [-5.485, 9.5, 0.0], [0.0, 0.0, 27.841]], "sites_fractional": [["W", 0.1693, 0.6844, 0.0549], ["S", 0.8371, 0.3531, 0.9995], ["S", 0.8366, 0.3522, 0.1108], ["W", 0.3366, 0.0187, 0.0547], ["S", 0.0031, 0.6851, 0.9985], ["S", 0.0031, 0.6843, 0.111], ["W", 0.1683, 0.1844, 0.054], ["S", 0.8377, 0.8509, 0.9993], ["S", 0.8359, 0.8518, 0.1106], ["W", 0.3358, 0.5185, 0.0546], ["S", 0.0019, 0.1845, 0.9978], ["S", 0.0027, 0.1847, 0.1106], ["W", 0.5032, 0.852, 0.0549], ["S", 0.1696, 0.5183, 0.9983], ["S", 0.1697, 0.5179, 0.1106], ["W", 0.5032, 0.3517, 0.0539], ["S", 0.1683, 0.0162, 0.999], ["S", 0.1696, 0.0195, 0.1103], ["W", 0.669, 0.6845, 0.0548], ["S", 0.3361, 0.3517, 0.9984], ["S", 0.3352, 0.3505, 0.1099], ["W", 0.8365, 0.0188, 0.0545], ["S", 0.5027, 0.685, 0.9983], ["S", 0.5028, 0.6855, 0.1106], ["W", 0.6692, 0.1855, 0.0545], ["S", 0.3355, 0.8512, 0.9993], ["S", 0.3371, 0.8521, 0.1112], ["W", 0.8362, 0.5193, 0.0546], ["S", 0.5026, 0.1844, 0.9977], ["S", 0.503, 0.1862, 0.1103], ["W", 0.0033, 0.8504, 0.0552], ["S", 0.6702, 0.5197, 0.9981], ["S", 0.6679, 0.5174, 0.1102], ["W", 0.0037, 0.3514, 0.0546], ["S", 0.6695, 0.0191, 0.9986], ["S", 0.67, 0.0197, 0.1101], ["Sr", 0.3278, 0.1818, 0.21], ["Sr", 0.2905, 0.1738, 0.4726], ["O", 0.5329, 0.4708, 0.6969], ["O", 0.4355, 0.4285, 0.4597], ["O", 0.1836, 0.3287, 0.6641], ["Si", 0.9172, 0.2398, 0.4713], ["O", 0.4711, 0.1053, 0.4431], ["O", 0.9459, 0.1979, 0.3149], ["Sr", 0.6058, 0.1653, 0.5157], ["Sr", 0.2525, 0.8495, 0.4577], ["Sr", 0.0339, 0.0859, 0.3713], ["O", 0.713, 0.761, 0.5434], ["Sr", 0.7341, 0.9132, 0.3147], ["Sr", 0.3891, 0.0988, 0.3584], ["O", 0.6515, 0.6736, 0.2908], ["O", 0.5311, 0.9683, 0.3339], ["Sr", 0.8884, 0.8744, 0.7259], ["O", 0.7977, 0.9076, 0.3964], ["O", 0.7425, 0.4179, 0.5417], ["Sr", 0.2455, 0.352, 0.8901], ["O", 0.0407, 0.3896, 0.2216], ["N", 0.7172, 0.8988, 0.6608], ["Sr", 0.7497, 0.9877, 0.5727], ["Sr", 0.0056, 0.5938, 0.69], ["N", 0.0541, 0.3692, 0.8534], ["Sr", 0.8722, 0.8463, 0.4708], ["N", 0.7471, 0.453, 0.8754], ["Sr", 0.2095, 0.6126, 0.8198], ["O", 0.2498, 0.1265, 0.8885], ["Sr", 0.6334, 0.9913, 0.4157], ["Si", 0.8144, 0.4244, 0.5944], ["O", 0.2286, 0.667, 0.5213], ["Sr", 0.4943, 0.6479, 0.6499], ["O", 0.0704, 0.8439, 0.523], ["Si", 0.6483, 0.9432, 0.7059], ["O", 0.2544, 0.4458, 0.7513], ["Sr", 0.5162, 0.5628, 0.3831], ["O", 0.8213, 0.2924, 0.4403], ["O", 0.4523, 0.4243, 0.8455], ["Sr", 0.6504, 0.3776, 0.4268], ["O", 0.7386, 0.4252, 0.7293], ["O", 0.7576, 0.7311, 0.8011], ["Sr", 0.064, 0.6245, 0.2472], ["O", 0.414, 0.2085, 0.5494], ["Sr", 0.9134, 0.1765, 0.6581], ["O", 0.159, 0.9847, 0.412], ["O", 0.8113, 0.62, 0.4384], ["Sr", 0.33, 0.8891, 0.7213], ["O", 0.6845, 0.4154, 0.6341], ["Si", 0.1339, 0.9493, 0.2838], ["O", 0.8286, 0.5846, 0.2132], ["O", 0.0135, 0.3844, 0.7132], ["O", 0.7956, 0.2658, 0.6039], ["Si", 0.6881, 0.4927, 0.6862], ["Sr", 0.2366, 0.4974, 0.4514], ["Sr", 0.3108, 0.7204, 0.3515], ["Sr", 0.6468, 0.1879, 0.7649], ["Sr", 0.4875, 0.6443, 0.2287], ["O", 0.2614, 0.4797, 0.3614], ["O", 0.5622, 0.1969, 0.2324], ["Sr", 0.0181, 0.237, 0.7807], ["Sr", 0.1707, 0.9525, 0.8194], ["O", 0.231, 0.1187, 0.2937], ["N", 0.2709, 0.0148, 0.6575], ["N", 0.6846, 0.936, 0.2283], ["Sr", 0.6407, 0.6239, 0.8846], ["O", 0.534, 0.3561, 0.3559], ["O", 0.6342, 0.0979, 0.8499], ["Sr", 0.6801, 0.9051, 0.8171], ["O", 0.5313, 0.8108, 0.7388], ["Sr", 0.8546, 0.8156, 0.2267], ["O", 0.8994, 0.5009, 0.3111], ["Sr", 0.8569, 0.5831, 0.7982], ["Sr", 0.4991, 0.2413, 0.8603], ["O", 0.4034, 0.4022, 0.2355], ["O", 0.1023, 0.7301, 0.7687], ["O", 0.2282, 0.8031, 0.8779], ["O", 0.7824, 0.0518, 0.7441], ["O", 0.9828, 0.0596, 0.5992], ["O", 0.2446, 0.6, 0.675], ["O", 0.0345, 0.2368, 0.4357], ["N", 0.9726, 0.5694, 0.6014], ["O", 0.3089, 0.6762, 0.2619], ["O", 0.0846, 0.0662, 0.7666], ["Sr", 0.4976, 0.5752, 0.7766], ["O", 0.2022, 0.8623, 0.3094], ["Sr", 0.2311, 0.8333, 0.5792], ["Sr", 0.5532, 0.481, 0.5375], ["O", 0.1274, 0.9207, 0.2259], ["O", 0.8119, 0.6569, 0.681], ["Sr", 0.9829, 0.3947, 0.3689], ["O", 0.9743, 0.8937, 0.3035], ["O", 0.5773, 0.0423, 0.6942], ["O", 0.0117, 0.3617, 0.51], ["Sr", 0.9639, 0.7164, 0.3683], ["O", 0.7076, 0.8774, 0.9032], ["O", 0.4553, 0.706, 0.8463], ["Sr", 0.4746, 0.7421, 0.5202], ["O", 0.7972, 0.0866, 0.4923], ["Sr", 0.147, 0.4762, 0.5798], ["Sr", 0.5201, 0.1377, 0.6238], ["Sr", 0.9666, 0.5728, 0.4956], ["Sr", 0.834, 0.2788, 0.8928], ["O", 0.3911, 0.5374, 0.5764], ["Sr", 0.4797, 0.8838, 0.9001], ["Sr", 0.2042, 0.3621, 0.2855], ["O", 0.5002, 0.9526, 0.5643], ["O", 0.4411, 0.756, 0.4322], ["Sr", 0.9061, 0.7994, 0.5951], ["Sr", 0.8168, 0.2199, 0.2536], ["Sr", 0.4444, 0.9284, 0.2538], ["O", 0.1096, 0.634, 0.4111], ["Sr", 0.3018, 0.2059, 0.7243], ["O", 0.3982, 0.0994, 0.7796], ["Sr", 0.2252, 0.1792, 0.6034], ["Si", 0.1812, 0.4453, 0.7002], ["Sr", 0.645, 0.451, 0.2806], ["H", 0.5943, 0.2195, 0.1996], ["H", 0.6918, 0.9646, 0.1931], ["H", 0.0767, 0.4011, 0.1895], ["H", 0.8054, 0.5501, 0.1809], ["H", 0.218, 0.0718, 0.9176], ["H", 0.1705, 0.7699, 0.9062], ["H", 0.7851, 0.9293, 0.9246], ["H", 0.8303, 0.5103, 0.8984]]}, "structure_after_r2scan": {"lattice_angstrom": [[10.97, 0.0, 0.0], [-5.485, 9.5, 0.0], [0.0, 0.0, 27.841]], "sites_fractional": [["W", 0.1735, 0.7064, 0.0554], ["S", 0.8383, 0.3757, 0.9998], ["S", 0.8371, 0.3737, 0.111], ["W", 0.3382, 0.0406, 0.055], ["S", 0.0033, 0.7059, 0.9996], ["S", 0.0031, 0.7044, 0.1112], ["W", 0.1658, 0.2097, 0.0543], ["S", 0.8374, 0.8732, 0.0003], ["S", 0.8339, 0.8736, 0.1115], ["W", 0.3349, 0.5414, 0.0548], ["S", 0.0006, 0.2066, 0.9967], ["S", 0.0021, 0.2059, 0.1124], ["W", 0.4997, 0.8728, 0.0551], ["S", 0.1695, 0.54, 0.9979], ["S", 0.1705, 0.54, 0.1121], ["W", 0.5057, 0.3765, 0.0539], ["S", 0.1683, 0.0396, 0.9997], ["S", 0.1702, 0.0436, 0.1105], ["W", 0.6661, 0.7043, 0.0551], ["S", 0.3368, 0.3753, 0.9979], ["S", 0.3365, 0.3736, 0.1107], ["W", 0.8372, 0.0431, 0.0552], ["S", 0.5014, 0.7063, 0.9981], ["S", 0.502, 0.7079, 0.1117], ["W", 0.6686, 0.2068, 0.0547], ["S", 0.3347, 0.8739, 0.9986], ["S", 0.337, 0.8749, 0.1126], ["W", 0.8304, 0.5399, 0.0552], ["S", 0.503, 0.2066, 0.9975], ["S", 0.5038, 0.2091, 0.1107], ["W", 0.0026, 0.8725, 0.0559], ["S", 0.6691, 0.5418, 0.9971], ["S", 0.6656, 0.5398, 0.112], ["W", 0.0067, 0.3719, 0.0552], ["S", 0.669, 0.0408, 0.9984], ["S", 0.6683, 0.0403, 0.1114], ["Sr", 0.3283, 0.1673, 0.2113], ["Sr", 0.2909, 0.1553, 0.4721], ["O", 0.5351, 0.4727, 0.6966], ["O", 0.4353, 0.4113, 0.4593], ["O", 0.1806, 0.3253, 0.6619], ["Si", 0.9172, 0.2239, 0.4728], ["O", 0.4722, 0.0922, 0.4433], ["O", 0.9463, 0.184, 0.3157], ["Sr", 0.6101, 0.1543, 0.5155], ["Sr", 0.2552, 0.834, 0.456], ["Sr", 0.0347, 0.0708, 0.3717], ["O", 0.7081, 0.7461, 0.5447], ["Sr", 0.7398, 0.905, 0.313], ["Sr", 0.3903, 0.0863, 0.3583], ["O", 0.6581, 0.6653, 0.286], ["O", 0.535, 0.9557, 0.3339], ["Sr", 0.8846, 0.8765, 0.7215], ["O", 0.7971, 0.8937, 0.3947], ["O", 0.7411, 0.4077, 0.5408], ["Sr", 0.2614, 0.3778, 0.8856], ["O", 0.044, 0.382, 0.223], ["N", 0.6981, 0.8846, 0.6645], ["Sr", 0.7459, 0.9712, 0.5756], ["Sr", 0.0054, 0.5883, 0.6898], ["N", 0.0567, 0.3815, 0.8535], ["Sr", 0.8675, 0.8323, 0.4703], ["N", 0.7474, 0.4573, 0.8767], ["Sr", 0.2121, 0.6242, 0.819], ["O", 0.2464, 0.1423, 0.886], ["Sr", 0.6357, 0.9789, 0.4154], ["Si", 0.8111, 0.417, 0.594], ["O", 0.2271, 0.6587, 0.5207], ["Sr", 0.4895, 0.6392, 0.6465], ["O", 0.0684, 0.8345, 0.5221], ["Si", 0.6383, 0.9411, 0.7087], ["O", 0.2556, 0.436, 0.7499], ["Sr", 0.5163, 0.549, 0.3842], ["O", 0.8209, 0.2766, 0.442], ["O", 0.4612, 0.4286, 0.84], ["Sr", 0.6509, 0.3644, 0.4272], ["O", 0.7395, 0.4244, 0.7285], ["O", 0.7555, 0.7356, 0.8001], ["Sr", 0.0708, 0.6168, 0.248], ["O", 0.4096, 0.192, 0.5501], ["Sr", 0.9055, 0.1709, 0.66], ["O", 0.1602, 0.9666, 0.4101], ["O", 0.8121, 0.6077, 0.4375], ["Sr", 0.3284, 0.8928, 0.7228], ["O", 0.6823, 0.4131, 0.6331], ["Si", 0.1347, 0.935, 0.2832], ["O", 0.8333, 0.5686, 0.212], ["O", 0.0136, 0.3805, 0.7136], ["O", 0.79, 0.2582, 0.6049], ["Si", 0.6891, 0.492, 0.6853], ["Sr", 0.2378, 0.4809, 0.4526], ["Sr", 0.3124, 0.7052, 0.3521], ["Sr", 0.6458, 0.19, 0.765], ["Sr", 0.4872, 0.6308, 0.2264], ["O", 0.261, 0.4641, 0.3629], ["O", 0.5604, 0.1825, 0.233], ["Sr", 0.0172, 0.2375, 0.7819], ["Sr", 0.1664, 0.9591, 0.8178], ["O", 0.2313, 0.1045, 0.2937], ["N", 0.2739, 0.0178, 0.6564], ["N", 0.6804, 0.9147, 0.2226], ["Sr", 0.641, 0.6284, 0.8821], ["O", 0.5371, 0.3452, 0.3555], ["O", 0.6339, 0.1004, 0.8519], ["Sr", 0.68, 0.9091, 0.8182], ["O", 0.5193, 0.822, 0.7456], ["Sr", 0.8543, 0.7977, 0.2256], ["O", 0.8992, 0.4733, 0.3085], ["Sr", 0.8532, 0.5858, 0.797], ["Sr", 0.4959, 0.2407, 0.8594], ["O", 0.4046, 0.3888, 0.2356], ["O", 0.0995, 0.7337, 0.7682], ["O", 0.2357, 0.8166, 0.8763], ["O", 0.7786, 0.0519, 0.745], ["O", 0.975, 0.0365, 0.6071], ["O", 0.2455, 0.5962, 0.6754], ["O", 0.0337, 0.2201, 0.4368], ["N", 0.9706, 0.561, 0.6011], ["O", 0.3135, 0.6631, 0.263], ["O", 0.0842, 0.0699, 0.7624], ["Sr", 0.4993, 0.584, 0.774], ["O", 0.2043, 0.8478, 0.3081], ["Sr", 0.2336, 0.8295, 0.5769], ["Sr", 0.5491, 0.466, 0.5375], ["O", 0.1281, 0.9076, 0.2251], ["O", 0.8151, 0.6556, 0.6803], ["Sr", 0.9866, 0.3802, 0.3714], ["O", 0.9748, 0.8777, 0.3029], ["O", 0.5749, 0.0458, 0.695], ["O", 0.0117, 0.3468, 0.5115], ["Sr", 0.9671, 0.7053, 0.3688], ["O", 0.7107, 0.8802, 0.9043], ["O", 0.4515, 0.6979, 0.8506], ["Sr", 0.4731, 0.7314, 0.5197], ["O", 0.7983, 0.0704, 0.4942], ["Sr", 0.1446, 0.4705, 0.5804], ["Sr", 0.5204, 0.133, 0.6229], ["Sr", 0.9668, 0.5604, 0.4946], ["Sr", 0.8333, 0.2843, 0.8944], ["O", 0.3852, 0.5226, 0.5738], ["Sr", 0.4811, 0.8843, 0.9016], ["Sr", 0.205, 0.3489, 0.2865], ["O", 0.4997, 0.9418, 0.5646], ["O", 0.4409, 0.742, 0.4323], ["Sr", 0.9043, 0.7805, 0.5933], ["Sr", 0.8231, 0.2405, 0.2615], ["Sr", 0.4464, 0.916, 0.255], ["O", 0.1087, 0.6182, 0.4107], ["Sr", 0.3073, 0.2201, 0.7244], ["O", 0.396, 0.1028, 0.7794], ["Sr", 0.2185, 0.1739, 0.602], ["Si", 0.1805, 0.4399, 0.6996], ["Sr", 0.6423, 0.439, 0.2796], ["H", 0.5948, 0.2011, 0.2003], ["H", 0.7078, 0.9816, 0.1938], ["H", 0.0891, 0.3928, 0.1926], ["H", 0.8091, 0.525, 0.1809], ["H", 0.2097, 0.0884, 0.9151], ["H", 0.1758, 0.7854, 0.9043], ["H", 0.7937, 0.9381, 0.9228], ["H", 0.8352, 0.5169, 0.8979]]}, "definitions": "The barrier for holes is the channel's valence edge less the insulator's, and that for electrons is the insulator's conduction edge less the channel's. By our own rule, the glass's valence edge passes over one filled level for every 20 anions, which in oxides usually puts it 0.2 to 0.7 eV under the highest, and with nitrogen can put it further. Its conduction edge passes over up to as many empty levels that are spread over fewer than ten atoms.", "notes_on_the_results": {"why_null": "Most of this design's stacks have no gap, so charge can cross their interfaces and pin the line-up. The mean barriers are left null, as are those of each stack with no gap."}, "run_times": ["r²SCAN and HSE06 on the channel in our DFT code, 2 runs (3 to 12 atoms): 22 to 28 s each on 16 vCPUs (AMD EPYC, Intel Xeon).", "melt, quench and vibrations of the glass with PET-MAD, 6 runs (102 atoms): 2,215 to 2,663 s each on 4 vCPUs (AMD EPYC).", "r²SCAN relaxation of the glass in our DFT code, 5 runs (102 atoms): 178 to 888 s each on 16 vCPUs (AMD EPYC, Intel Xeon).", "levels of the glass in our DFT code, once with HSE06 and twice with dielectric-dependent PBE0, 5 runs (102 atoms): 378 to 586 s each on 16 vCPUs (AMD EPYC, Intel Xeon).", "r²SCAN relaxation of the glass in our DFT code, with no result: 641 s on 16 vCPUs (AMD EPYC).", "melt and quench of the film with PET-MAD, 16 runs (125 atoms): 1,751 to 2,594 s each on 4 vCPUs (AMD EPYC).", "relaxation of the sheet on the film with PET-MAD and D3, 16 runs (161 atoms): 197 to 983 s each on 4 vCPUs (AMD EPYC, Intel Xeon).", "r²SCAN+rVV10 relaxation of the stack in our DFT code, 16 runs (161 atoms): 87 to 239 s each on 16 vCPUs (AMD EPYC, Intel Xeon)."]}